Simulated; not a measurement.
{"formula": "Rb2PaI5Br", "space_group": "I4mm", "property": "magnetic ordering temperature, exchange couplings and magnons", "method": {"name": "r²SCAN+rVV10 fit to collinear orders' energies, with a classical Monte Carlo", "program": "The DFT code and UppASD 6.0.2", "known_error": "Our tests had too few crystals with such spins to give its error."}, "notes": ["The couplings are from the energies of collinear orders, with the relaxed crystal held. 10 runs were made, in cells of up to 36 atoms. The k-meshes have 8 to 18 points.", "The Curie–Weiss temperature is much rougher than an ordering temperature, and can have the wrong sign where couplings compete.", "With the same couplings, quantum spins S would have mean-field and Curie–Weiss temperatures (S + 1)/S times as large as these classical ones.", "The remaining notes are on the crystal's structure and ground state.", "Few compounds of Pa have been made, so a missing competing phase is likelier than usual.", "A partly filled 5f shell has several states in r²SCAN, and a calculation can end in one that is up to 0.1 eV per atom above the lowest, with another gap and another ranking of the magnetic orders.", "r²SCAN puts the filled 5f levels of protactinium too high and the empty ones too low, so the real gap may be much wider than r²SCAN's, as it was by 1.5 to 2 eV in our tests of three dioxides.", "With spin–orbit coupling a gap in r²SCAN+rVV10 is usually too narrow, so it needn't be nearer the real one than the gap without.", "r²SCAN+rVV10 can choose the wrong magnetic order, or give one to a crystal that really has none."], "caution": "Some of these results are doubtful; see the notes after them.", "values": {"neel_temperature_K": null}, "structure": {"cell": {"a": 8.367, "c": 11.305}, "sites": [["Rb", "4b", 0, 0.5, 0], ["Pa", "2a", 0, 0, 0.2541], ["I", "2a", 0, 0, 0.9889], ["I", "8c", 0.2444, 0.2444, 0.7472], ["Br", "2a", 0, 0, 0.4987]], "relaxed_in": "r²SCAN+rVV10", "starting_structure": "a calculated one from the Alexandria database"}, "ground_state": {"method": "r²SCAN+rVV10", "program": "dft", "energy_above_hull_meV_per_atom": 25, "magnetic_order": "antiferromagnetic"}, "notes_on_the_results": {"notes": ["Because of the f moments of Pa, none of the figures below is given as a value.", "They are fitted to E = −Σ J e·e over pairs of unit vectors, so a positive J favours parallel spins. There are 2 couplings, out to 8.4 Å, which take in those of longer bonds. The fit misses the energies by 0.00 meV per spin, where those energies span 0.58 meV per spin. The spins are Pa 1.0 μB, by the orders' net moments. Spin–orbit coupling is left out, and the functional describes the f moments of Pa badly, so what follows may be far from the truth.", "The chief couplings in meV, each with the first atom's number of such neighbours and how their spins lie: Pa–Pa −0.07 (8 at 8.18 Å, half opposed), −0.07 (4 at 8.37 Å, opposed).", "All of one atom's couplings add up to: Pa +0.29 meV. In such a sum each counts as positive where it favours this order. In the model, parallel spins lie 0.58 meV per spin above this order, with the structure held.", "In the model this order is stable against every small turn, so no spiral, canting or other order lies lower.", "In a classical Monte Carlo (UppASD) it orders at 0.39 K, against 1.1 K in mean field. In two directions or three the order has next to no stiffness against a slow twist, since its couplings are weak there, or cancel. The Monte Carlo's figure then rests on what little holds the order together, and on the shape of the sample that was simulated, so it isn't given as a value. Whether and where the real crystal orders would also depend on quantum fluctuations and on the anisotropy, which is left out. The Curie–Weiss temperature is −3.3 K for these classical spins.", "Magnons, by UppASD's linear spin-wave theory without anisotropy: their band is 1.2 meV wide, and long waves travel at 1.0 km/s in the fastest direction. The long waves' speed in the slowest direction couldn't be settled. But the long waves depend too much on distant couplings for that to be given as a value.", "The remaining notes are on the crystal's structure and ground state.", "The ground state's moments on protactinium are the spins alone, without the orbital moments that spin–orbit coupling brings. The real moments on protactinium, and their order, may be quite different, or they may vanish.", "The spins lie 8.2 Å or more apart and hardly couple, so they would be paramagnetic at all but the lowest temperatures."]}, "run_times": {"this_property": ["r²SCAN+rVV10 single point, 4 runs (18 atoms, spin-polarised): from 57 s to 69 s (both of those: 18 k-points) on 4 vCPUs (Intel Xeon), summing to 4.2 min.", "r²SCAN+rVV10 single point, 6 runs (spin-polarised): from 20 s (18 atoms, 15 k-points) to 62 s (36 atoms, 8 k-points) on 16 vCPUs (Intel Xeon), summing to 3.9 min.", "UppASD, classical Heisenberg Monte Carlo temperature scan with the model's ground state and spin waves (2 spins and 12 couplings per cell, supercells of some thousands of spins): 22 s on 16 vCPUs (AMD EPYC).", "Together these used 85 vCPU-minutes."]}}